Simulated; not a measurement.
{"formula": "ScCoRhSn", "space_group": "F-43m", "property": "plasma frequency and Fermi velocity", "method": {"name": "r²SCAN", "program": "The DFT code and BoltzTraP2 26.3.1", "known_error": "In our tests on 28 metals, its plasma frequencies missed the measured ones by 13% in the median and were mostly too high, most of all in the magnets Fe and FeSn, at 1.7 and 2.6 times the measured."}, "notes": ["BoltzTraP2 interpolated the bands from 168 irreducible k-points. The sums over the Fermi surface are at 300 K, without spin–orbit coupling, averaged over magnetic domains. The plasma frequency is Drude's, unscreened. All electrons are taken to have one mean free path λ, which isn't calculated. Correlations that make electrons heavier are left out.", "These are the figures of the magnetic order that is given, and can change much with that order.", "The remaining notes are on the crystal's structure and ground state.", "r²SCAN puts the magnetic metals Cr, Fe and Co too low in energy beside many of their compounds, so one that has been made can seem unstable, most of all where that element is among its competing phases.", "r²SCAN can give a metal moments that are too large, or that the real one lacks, and can choose the wrong order."], "caution": "The crystal's structure or ground state is in some doubt; see the notes after the results.", "structure": {"cell": {"a": 6.336}, "sites": [["Sc", "4a", 0, 0, 0], ["Co", "4c", 0.25, 0.25, 0.25], ["Rh", "4d", 0.75, 0.75, 0.75], ["Sn", "4b", 0.5, 0.5, 0.5]], "relaxed_in": "r²SCAN", "starting_structure": "a calculated one from the Open Quantum Materials Database"}, "values": {"plasma_frequency_eV": 3.79, "rms_fermi_velocity_1e5_m_per_s": 5.61, "resistivity_times_mean_free_path_1e-16_ohm_m2": 19.5}, "ground_state": {"method": "r²SCAN", "program": "dft", "energy_above_hull_meV_per_atom": 15, "magnetic_order": "antiferromagnetic"}, "notes_on_the_results": {"notes": ["On their own k-mesh, these sums have 0.28 states per eV and atom at the Fermi level.", "The remaining notes are on the crystal's structure and ground state.", "In its magnetic order, a distortion strains the crystal by up to 0.2%, which is averaged out in the structure that is given."]}, "run_times": {"this_property": ["r²SCAN single point with band energies, 3 runs (8 atoms, 720 k-points, spin-polarised): from 22 s (bands at 72 k-points) to 37 s (bands at 320 k-points) on 16 vCPUs (AMD EPYC), summing to 81 s.", "BoltzTraP2, band interpolation and Boltzmann transport, 2 runs (8 atoms, 8 bands): 5 s (168 irreducible k-points) and 7 s (72 irreducible k-points) on 4 vCPUs (AMD EPYC).", "Together these used 22 vCPU-minutes."]}}